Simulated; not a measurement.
{"step": "CH3N(CH)CH* → CH3NCH* + CH*", "face": "RhAl(110)", "about": "Part of a network of reactions for the thermal atomic layer deposition of RhAl on itself. The slab was cut from the crystal at rev-vdW-DF2's lattice (a = 2.990 Å), and is 6.4 Å thick, with its lowest 50% of atoms held and Al and Rh outermost. In rev-vdW-DF2 it had the lowest surface energy of 8 endings of 5 low-index faces that aren't polar, each in its smallest cell, at chemical potentials midway between those of the film's equilibria with its two neighbouring solids. In rev-vdW-DF2's tests of this slab with Cl, CO and an adatom, a finer k-mesh than the energies' moved an energy of adsorption by up to 0.04 eV (2.3%), a wider cell (where the site was the same) by 0.009 eV (0.5%), and more held layers by 0.06 eV (3.7%), where the percentages are of those energies' mean size.", "method": "Plane-wave PAW DFT in our DFT code. rev-vdW-DF2 made the structures and vibrations, from starts that learned potentials proposed, and r²SCAN+rVV10, optB88-vdW and RPBE are single points on those structures. optB88-vdW is close kin to rev-vdW-DF2, so their agreement shows little, and RPBE has no dispersion, so it binds large fragments too weakly. A star marks what is adsorbed. Each fragment is alone in its cell on a clean face, where a film that grows is crowded and rough. Energies are electronic, with no zero-point energy unless they say so. The slab is Al32Rh32, with its lowest 32 atoms held, in a cell of 1.01 nm² by 25 Å, with a dipole correction. Its k-mesh is 2×2 shifted for structures and 3×3 for energies, which are extrapolated from a Gaussian smearing of 0.2 eV. Each energy had a search for lower electronic states. rev-vdW-DF2's also tested for a magnet, and the other methods have spin only where it found one. Wavenumbers are with the slab held still, so by the reduced mass the stretch of a bond to one of its atoms is too low, by up to about half where that atom is much the lighter. Reactants and products are each at their lowest found, and apart, from runs that aren't among those timed here. Atoms count as bonded within 1.22 times the sum of their covalent radii plus 0.1 Å, and hollows of different stacking aren't told apart.", "search": "The learned potential PET-MAD began 18 scans and 40 guesses with the bonds half made, and refined the lowest, which it also tried at 24 other places. Another learned potential climbed from 32 copies of the lowest tops. DFT tried 4 of the lowest paths, and a lower one may exist. Moves between sites and conformers are taken to be faster than the step. One calculator jumped between all these structures, which is the likely cause of any warning on its trajectory's energy.", "known_errors": ["Against 15 barriers of small molecules on Ru, Rh, Ir and NiAl, derived from measurements (three are those of functionals that match molecular beams, one of them RPBE), the mean absolute error was 0.41 eV (46% of the mean size) in rev-vdW-DF2, 0.50 (55%) in r²SCAN+rVV10, 0.35 (39%) in optB88-vdW and 0.16 (18%) in RPBE. On average rev-vdW-DF2 put the 7 from the gas 0.56 eV (77%) too low, the 5 splittings on the surface 0.29 eV (31%) too low and the 3 recombinations 0.28 eV (22%) too high. In rev-vdW-DF2, 29 differences between them of over 0.2 eV (0.87 on average) were 58% off, and 86% had the right sign. So rev-vdW-DF2 missed our pass mark (0.2 eV and 25%, with differences under 50% off and 85% right in sign). RPBE met it. Trends between faces are barely tested. No measured case had a halogen, a precursor or a large ligand, or was on Mo or a silicide.", "A random 162 steps were searched again on PET-MAD alone, about three times as hard and from another seed. In rev-vdW-DF2 its top was over 0.1 eV lower (about 14% of a typical barrier) in 24, and that much higher in 11. Only 10 of the lower ones were converged saddles that lead to the products, and those were at most 0.5 eV lower.", "As a test of the program alone, VASP made r²SCAN+rVV10 single points on the same structures for 1099 steps of smaller fragments without spin. Its barriers differed from our DFT code's by a mean 0.004 eV (0.6% of their mean size), and by at most 0.03."], "outcome": "The top is a saddle that was converged on DFT's forces, with a negative curvature along its mode. DFT relaxations from its two sides gave the structures before and after it. Those could stop at 0.05 eV/Å, so either may be a shelf and no true minimum.", "top_above_the_reactants_eV": {"rev-vdW-DF2": 1.0, "r²SCAN+rVV10": 0.98, "optB88-vdW": 1.04, "RPBE": 1.03, "range": "0.06 eV, 6% of their mean size (0.06 eV without RPBE)"}, "reaction_energy_eV": {"rev-vdW-DF2": -0.17, "r²SCAN+rVV10": -0.33, "optB88-vdW": -0.2, "RPBE": 0.03, "range": "0.36 eV, 197% of their mean size (0.16 eV without RPBE)", "signs": "too near zero to tell"}, "rates": {"about": "By transition-state theory, at kT/h over the highest in free energy of the top and the two sides, with no tunnelling, diffusion or count of equivalent paths. Where two fragments meet, a constant is per site, and is to be multiplied by both coverages. The adsorbate's atoms vibrate harmonically on a rigid slab, with imaginary modes and those under 50 cm⁻¹ raised to that, which understates the entropy of what is loosely bound.", "°C": [200, 300, 400], "forward": {"rev-vdW-DF2_zero_point_change_to_the_top_eV": -0.11, "rev-vdW-DF2_prefactor_over_the_top_at_300_°C_per_s": "1.6e+13", "log10_rate_constant_per_s": {"rev-vdW-DF2": [3.6, 5.3, 6.6], "r²SCAN+rVV10": [3.8, 5.6, 6.8], "optB88-vdW": [3.2, 5.0, 6.3], "RPBE": [3.3, 5.1, 6.4], "range": [0.6, 0.6, 0.5], "range_without_RPBE": [0.6, 0.6, 0.5]}}, "backward": {"rev-vdW-DF2_zero_point_change_to_the_top_eV": 0.0, "rev-vdW-DF2_prefactor_over_the_top_at_300_°C_per_s": "1.5e+13", "log10_rate_constant_per_s": {"rev-vdW-DF2": [0.7, 2.9, 4.5], "r²SCAN+rVV10": [-0.8, 1.7, 3.4], "optB88-vdW": [0.0, 2.3, 3.9], "RPBE": [2.6, 4.4, 5.8], "range": [3.4, 2.7, 2.4], "range_without_RPBE": [1.5, 1.2, 1.1]}}}, "in_rev-vdW-DF2": {"apart": {"CH3N(CH)CH*": "C to 1 Al and 1 Rh; C to 1 Rh", "CH*": "C to 2 Al and 2 Rh", "CH3NCH*": "C to 2 Rh; N to 1 Al and 1 Rh"}, "along_the_path": {"before": {"eV_against_the_top_on_the_structures_mesh": -0.86, "parting_C1–N3_Å": 1.4, "bonded": "C to 1 Al and 2 Rh (×2); N to 1 Al"}, "top": {"eV_against_the_top_on_the_structures_mesh": 0.0, "parting_C1–N3_Å": 2.02, "bonded": "C to 1 Al and 2 Rh; N to 1 Al; C to 1 Al and 1 Rh"}, "after": {"eV_against_the_top_on_the_structures_mesh": -0.86, "parting_C1–N3_Å": 3.48, "bonded": "C to 1 Al and 2 Rh; N to 1 Al; C to 1 Al and 1 Rh"}}, "at_the_top": {"bonds_to_the_slab_Å": {"C1–Rh(s)": [2.0, 2.11], "C1–Al(s)": [2.15], "N3–Al(s)": [2.3], "C4–Rh(s)": [2.03], "C4–Al(s)": [2.45]}, "own_bonds_Å": {"C1–H2": 1.09, "N3–C4": 1.3, "C4–H5": 1.11, "N3–C6": 1.46, "C6–H7": 1.1, "C6–H8": 1.1, "C6–H9": 1.1}, "bader_charge_e": -0.79, "bader_charges_e": {"C1": -0.55, "H2": 0.07, "N3": -1.17, "C4": 0.37, "H5": 0.06, "C6": 0.34, "H7": 0.02, "H8": 0.04, "H9": 0.03}, "work_function_eV": {"clean": 5.05, "with_it": 4.05}, "d_band_centre_of_the_bonded_atoms_when_clean_eV": -1.61, "largest_move_of_a_slab_atom_Å": 0.17, "wavenumbers_cm-1": "342i 65 142 171 180 259 275 290 406 559 629 640 799 941 1033 1089 1093 1215 1370 1423 1435 1474 2902 2928 2998 3009 3063", "structure_Å": "C1 0.00 0.00 1.29; H2 0.35 -0.20 2.31; N3 -1.59 0.90 2.18; C4 -2.81 1.07 1.78; H5 -3.49 1.46 2.56; C6 -1.11 1.30 3.50; H7 -1.92 1.81 4.05; H8 -0.26 1.98 3.38; H9 -0.78 0.42 4.07; Al(s) -1.21 1.12 -0.08; Rh(s) -0.28 -1.39 -0.12; Rh(s) 1.34 0.90 -0.07; Rh(s) -3.73 1.04 -0.04"}}, "run_times": ["a search for a fragment's poses with the learned potential PET-MAD (73 atoms): 246 s on 16 vCPUs (AMD EPYC).", "a search for a step's saddles with the learned potential PET-MAD (73 atoms): 383 s on 16 vCPUs (Intel Xeon).", "rev-vdW-DF2 search for a saddle and its ends in our DFT code, with the learned potential PET-MAD choosing the steps, 2 runs (73 atoms): 299 to 454 s each on 16 vCPUs (AMD EPYC).", "rev-vdW-DF2 relaxation of a slab in our DFT code (64 atoms): 21 s on 16 vCPUs (AMD EPYC).", "rev-vdW-DF2 single point on a slab in our DFT code, with a search for lower electronic states, 3 runs (64 to 73 atoms): 12 to 466 s each on 16 vCPUs (AMD EPYC, Intel Xeon).", "r²SCAN+rVV10 single point on a slab in our DFT code, with a search for lower electronic states, 2 runs (64 to 73 atoms): 72 to 85 s each on 16 vCPUs (AMD EPYC).", "optB88-vdW single point on a slab in our DFT code, with a search for lower electronic states, 2 runs (64 to 73 atoms): 21 to 51 s each on 16 vCPUs (AMD EPYC, Intel Xeon).", "RPBE single point on a slab in our DFT code, with a search for lower electronic states, 2 runs (64 to 73 atoms): 18 to 65 s each on 16 vCPUs (AMD EPYC, Intel Xeon).", "searches for saddles and their ends with a learned potential, and not DFT (73 atoms): 21 s on one shared H100.", "rev-vdW-DF2 force constants of an adsorbate by finite differences in our DFT code, 2 runs (73 atoms): 273 to 384 s each on 16 vCPUs (AMD EPYC)."]}